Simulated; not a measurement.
{"material": "Pm-3m CoAl(100) on Pnma IrSi(011)", "family": "joints between two conductors", "design": {"substrate": "IrSi", "film": "CoAl", "fit": 1}, "method": "One abrupt interface between two stoichiometric slabs in vacuum, at 0 K, with the film strained to the substrate. Indices are on the axes of each space group's standard setting. Each crystal was relaxed beforehand in r²SCAN+rVV10 in VASP. The learned potential PET-MAD ranked its faces and endings, and with D3 chose the arrangement, and but for magnetic metals and some other magnets set the film's thinning and inner displacements and each slab's far face, which DFT holds as they are. r²SCAN+rVV10 in our DFT code (PAW, 480 eV, dipole correction) relaxed up to 6 Å on each side of the interface, and the same atoms of each slab alone, for up to three pairs of endings. The values are those of the pair with the highest work of separation less the cost of its two cuts, which is the potential's less what the bare slabs gain in DFT.", "check_against_measurements": {"summary": "The works were compared with published values for 30 pairs. The 6 pairs of solid elements, whose values rest on estimated surface energies, were 0.27 J/m² off (root mean square), but the 24 of a metal on a carbide, nitride or boride, mostly measured as liquid drops and then raised by 28% (the median by which the solid metals' calculated surface energies exceed their liquids' measured surface tensions), were 1.3 J/m² too high on average, and their differences hardly beat predicting none (1.15 against 1.26 J/m²). The work functions of 41 faces, nearly all of elements, were 0.31 eV off, and 0.11 eV too low on average. Works between other compounds, and the distance, are unchecked. About a fifth of the library was added after this comparison: most of its magnets, ordered alloys and semimetals, every crystal of over 24 atoms, and those with Pr, Nd or a noble gas.", "properties": {"work of separation": {"bar": "missed, with an error in a change of 1.18 J/m², against a bar of 0.45 and 1.44 for predicting no change", "least_change_taken_as_resolved": "1.45 J/m²"}, "contact potential": {"bar": "missed, with an error in a change of 0.41 eV, against a bar of 0.30 and 0.82 for predicting no change", "least_change_taken_as_resolved": "0.45 eV"}}}, "warnings": ["Nothing tests how far the two crystals would react in time, or whether this interface could be grown. Other faces, endings or oxygen contents can give very different values."], "substrate": {"formula": "IrSi", "space_group": "Pnma", "lattice_lengths_A": [5.529, 3.248, 6.244], "face": "(011)", "cells_in_the_ending": 1, "outer_planes_before_relaxing": "Si₂, Ir₄ at 0.9 Å, Si₂ at 1.8 Å, Si₂ at 2.9 Å", "on_the_relaxed_bare_face": "each element's outermost atom lies at a depth of 0.0 Å for Si and 0.6 Å for Ir", "bare_work_function_eV": 4.9}, "film": {"formula": "CoAl", "space_group": "Pm-3m", "lattice_lengths_A": [2.817, 2.817, 2.817], "face": "(100)", "cells_in_the_ending": 1, "outer_planes_before_relaxing": "Co, Al at 1.4 Å, Co at 2.8 Å", "on_the_relaxed_bare_face": "each element's outermost atom lies at a depth of 0.0 Å for Co and 1.3 Å for Al", "note": "The lattice lengths are the unstrained crystal's, and the bare levels the strained film's.", "bare_work_function_eV": 4.34}, "fit": "10 cells of CoAl(100) on 2 of IrSi(011), with [010] along [100], in 77.8 Å² and 164 atoms; the film is strained by −0.1% and −1.8% in the plane and +0.8% along its normal", "values": {"work_of_separation_J_per_m2": 4.63, "shortest_distance_across_A": 2.12, "contact_potential_eV": -0.56}, "standard_errors": {}, "definitions": {"work_of_separation_J_per_m2": "The energy to part the interface into two relaxed slabs, with the film still strained.", "shortest_distance_across_A": "The shortest distance between an atom of the substrate and one of the film.", "contact_potential_eV": "The film's work function less the substrate's, on the bare faces that join."}, "search": ["the learned potential PET-MAD, with D3's dispersion, relaxed 32 placings of 2 pairs of endings, and has a work of separation of 4.82 J/m² for this one", "IrSi ends, before relaxing and in one cell of its face, in Si₂, Ir₄ at 0.9 Å, Si₂ at 1.8 Å, Si₂ at 2.9 Å", "CoAl ends, before relaxing and in one cell of its face, in Co, Al at 1.4 Å, Co at 2.8 Å"], "other_endings": ["in the same DFT with CoAl ending in Al, Co at 1.4 Å, Al at 2.8 Å, which ranks 1.13 J/m² behind: contact potential −0.75 eV and work of separation 3.48 J/m², with a bare work function of 4.15 eV for CoAl and Al–Si nearest across (its joined cell's furthest atom, of Si, moved 0.33 Å)"], "bonding": "shortest distance across 2.12 Å (Co–Si, the film's atom first); contacts within 1.17 times their covalent radii and 0.7 Å of both atoms' shortest: Co–Si 15.4 per nm² at 2.12–2.56 Å, Co–Ir 12.8 per nm² at 2.45–2.85 Å, Al–Si 1.3 per nm² at 2.71 Å", "structure": {"cell_A": [[5.529, 0.0, 0.0], [0.0, 14.076, 0.0], [0.0, 0.0, 38.4]], "symbols": "Si Si Ir Ir Ir Ir Si Si Si Si Ir Ir Ir Ir Si Si Si Si Ir Ir Ir Ir Si Si Si Si Ir Ir Ir Ir Si Si Si Si Ir Ir Ir Ir Si Si Si Si Ir Ir Ir Ir Si Si Si Si Ir Ir Ir Ir Si Si Si Si Ir Ir Ir Ir Si Si Al Co Al Co Al Co Al Co Al Co Al Co Al Co Al Co Al Co Al Co Al Co Al Co Al Co Al Co Al Co Al Co Al Co Al Co Al Co Al Co Al Co Al Co Al Co Al Co Al Co Al Co Al Co Al Co Al Co Al Co Al Co Al Co Al Co Al Co Al Co Al Co Al Co Al Co Al Co Al Co Al Co Al Co Al Co Al Co Al Co Al Co Al Co Al Co Al Co Al Co", "substrate_atoms": 64, "positions_from_the_learned_potential_A": [[1.79, 1.01, 7.1], [0.97, 4.54, 7.1], [2.78, 3.06, 7.73], [5.51, 6.58, 7.73], [2.69, 6.02, 7.96], [0.07, 2.5, 7.95], [3.81, 1.03, 8.6], [4.48, 4.55, 8.61], [1.73, 2.49, 9.75], [1.03, 6.01, 9.76], [2.76, 4.5, 10.55], [0.0, 0.98, 10.55], [2.78, 0.5, 10.73], [5.51, 4.02, 10.74], [3.75, 2.51, 11.56], [4.54, 6.04, 11.56], [1.76, 3.9, 12.62], [1.02, 0.4, 12.6], [2.81, 5.92, 13.4], [5.52, 2.42, 13.41], [2.73, 1.93, 13.66], [0.05, 5.41, 13.66], [3.85, 3.92, 14.43], [4.47, 0.42, 14.32], [1.74, 5.25, 15.55], [1.01, 1.72, 15.55], [2.78, 0.2, 16.09], [5.51, 3.71, 16.3], [2.71, 3.26, 16.39], [0.04, 13.7, 16.21], [3.92, 5.33, 17.06], [4.38, 1.53, 17.23], [1.79, 8.05, 7.1], [0.97, 11.57, 7.1], [2.78, 10.1, 7.73], [5.51, 13.62, 7.73], [2.69, 13.06, 7.96], [0.07, 9.53, 7.95], [3.81, 8.07, 8.6], [4.48, 11.59, 8.61], [1.73, 9.53, 9.75], [1.03, 13.05, 9.76], [2.76, 11.54, 10.55], [0.0, 8.02, 10.55], [2.78, 7.54, 10.73], [5.51, 11.06, 10.74], [3.75, 9.55, 11.56], [4.54, 13.07, 11.56], [1.73, 10.92, 12.59], [1.04, 7.38, 12.6], [2.78, 12.96, 13.34], [5.51, 9.41, 13.34], [2.73, 8.92, 13.6], [0.03, 12.45, 13.58], [3.79, 10.96, 14.3], [4.51, 7.43, 14.39], [1.78, 12.24, 15.47], [1.0, 8.77, 15.47], [2.86, 7.28, 16.15], [5.46, 10.81, 16.04], [2.69, 10.23, 16.25], [0.11, 6.81, 16.38], [3.88, 12.26, 17.27], [4.46, 8.95, 17.22], [4.12, 0.95, 31.3], [2.74, 2.36, 29.96], [4.12, 0.95, 28.5], [2.74, 2.36, 27.09], [4.12, 0.95, 25.69], [2.74, 2.36, 24.27], [4.13, 0.94, 22.87], [2.75, 2.35, 21.5], [4.14, 0.99, 20.03], [2.74, 2.36, 18.73], [4.12, 12.21, 31.3], [2.74, 13.62, 29.96], [4.12, 12.21, 28.5], [2.74, 13.62, 27.09], [4.12, 12.21, 25.69], [2.74, 13.62, 24.27], [4.12, 12.21, 22.85], [2.74, 13.62, 21.45], [4.13, 12.23, 20.0], [2.75, 13.7, 18.64], [4.12, 9.4, 31.3], [2.74, 10.8, 29.96], [4.12, 9.4, 28.5], [2.74, 10.8, 27.09], [4.12, 9.4, 25.69], [2.74, 10.8, 24.27], [4.13, 9.4, 22.84], [2.74, 10.81, 21.43], [4.13, 9.38, 19.98], [2.75, 10.81, 18.67], [4.12, 6.58, 31.3], [2.74, 7.99, 29.96], [4.12, 6.58, 28.5], [2.74, 7.99, 27.09], [4.12, 6.58, 25.69], [2.74, 7.99, 24.27], [4.13, 6.59, 22.86], [2.75, 7.99, 21.45], [4.09, 6.54, 19.95], [2.73, 7.99, 18.59], [4.12, 3.77, 31.3], [2.74, 5.17, 29.96], [4.12, 3.77, 28.5], [2.74, 5.17, 27.09], [4.12, 3.77, 25.69], [2.74, 5.17, 24.27], [4.12, 3.77, 22.87], [2.75, 5.18, 21.48], [4.11, 3.78, 20.04], [2.58, 5.04, 18.68], [1.36, 0.95, 31.3], [5.51, 2.36, 29.96], [1.36, 0.95, 28.5], [5.51, 2.36, 27.09], [1.36, 0.95, 25.69], [5.51, 2.36, 24.27], [1.36, 0.94, 22.87], [5.5, 2.35, 21.5], [1.35, 0.97, 20.04], [0.06, 2.5, 18.72], [1.36, 12.21, 31.3], [5.51, 13.62, 29.96], [1.36, 12.21, 28.5], [5.51, 13.62, 27.09], [1.36, 12.21, 25.69], [5.51, 13.62, 24.27], [1.36, 12.21, 22.85], [5.5, 13.62, 21.46], [1.35, 12.23, 19.96], [5.48, 13.7, 18.67], [1.36, 9.4, 31.3], [5.51, 10.8, 29.96], [1.36, 9.4, 28.5], [5.51, 10.8, 27.09], [1.36, 9.4, 25.69], [5.51, 10.8, 24.27], [1.36, 9.4, 22.84], [5.51, 10.81, 21.43], [1.36, 9.39, 19.98], [5.48, 10.8, 18.6], [1.36, 6.58, 31.3], [5.51, 7.99, 29.96], [1.36, 6.58, 28.5], [5.51, 7.99, 27.09], [1.36, 6.58, 25.69], [5.51, 7.99, 24.27], [1.36, 6.59, 22.86], [5.51, 7.98, 21.44], [1.38, 6.56, 20.05], [0.04, 7.88, 18.72], [1.36, 3.77, 31.3], [5.51, 5.17, 29.96], [1.36, 3.77, 28.5], [5.51, 5.17, 27.09], [1.36, 3.77, 25.69], [5.51, 5.17, 24.27], [1.36, 3.77, 22.88], [5.49, 5.18, 21.48], [1.36, 3.75, 20.16], [0.02, 5.1, 18.65]], "relaxed_positions_A": [[1.79, 1.01, 7.1], [0.97, 4.54, 7.1], [2.78, 3.06, 7.73], [5.51, 6.58, 7.73], [2.69, 6.02, 7.96], [0.07, 2.5, 7.95], [3.81, 1.03, 8.6], [4.48, 4.55, 8.61], [1.73, 2.49, 9.75], [1.03, 6.01, 9.76], [2.76, 4.5, 10.55], [0.0, 0.98, 10.55], [2.78, 0.5, 10.73], [5.51, 4.02, 10.74], [3.75, 2.51, 11.56], [4.54, 6.04, 11.56], [1.75, 3.91, 12.62], [1.01, 0.42, 12.6], [2.81, 5.94, 13.43], [5.5, 2.45, 13.46], [2.72, 1.94, 13.67], [0.05, 5.42, 13.67], [3.82, 3.94, 14.44], [4.48, 0.43, 14.32], [1.73, 5.25, 15.56], [1.0, 1.71, 15.57], [2.79, 0.19, 16.07], [5.49, 3.73, 16.28], [2.69, 3.23, 16.4], [0.04, 13.69, 16.21], [3.9, 5.34, 17.09], [4.34, 1.49, 17.29], [1.79, 8.05, 7.1], [0.97, 11.57, 7.1], [2.78, 10.1, 7.73], [5.51, 13.62, 7.73], [2.69, 13.06, 7.96], [0.07, 9.53, 7.95], [3.81, 8.07, 8.6], [4.48, 11.59, 8.61], [1.73, 9.53, 9.75], [1.03, 13.05, 9.76], [2.76, 11.54, 10.55], [0.0, 8.02, 10.55], [2.78, 7.54, 10.73], [5.51, 11.06, 10.74], [3.75, 9.55, 11.56], [4.54, 13.07, 11.56], [1.74, 10.92, 12.58], [1.03, 7.39, 12.6], [2.79, 12.98, 13.37], [5.49, 9.44, 13.37], [2.73, 8.92, 13.61], [0.04, 12.46, 13.6], [3.78, 10.97, 14.3], [4.53, 7.45, 14.39], [1.77, 12.24, 15.47], [1.0, 8.76, 15.48], [2.86, 7.3, 16.13], [5.45, 10.81, 16.02], [2.68, 10.23, 16.26], [0.1, 6.81, 16.41], [3.89, 12.27, 17.31], [4.44, 8.98, 17.27], [4.12, 0.95, 31.36], [2.74, 2.35, 30.02], [4.12, 0.95, 28.56], [2.74, 2.35, 27.16], [4.12, 0.95, 25.75], [2.74, 2.35, 24.33], [4.12, 0.93, 22.91], [2.75, 2.34, 21.54], [4.13, 0.99, 20.06], [2.73, 2.38, 18.75], [4.12, 12.21, 31.36], [2.74, 13.61, 30.02], [4.12, 12.21, 28.56], [2.74, 13.61, 27.16], [4.12, 12.21, 25.75], [2.74, 13.61, 24.33], [4.12, 12.2, 22.89], [2.74, 13.62, 21.48], [4.12, 12.23, 20.01], [2.73, 13.71, 18.64], [4.12, 9.39, 31.36], [2.74, 10.8, 30.02], [4.12, 9.39, 28.56], [2.74, 10.8, 27.16], [4.12, 9.39, 25.75], [2.74, 10.8, 24.33], [4.12, 9.4, 22.88], [2.74, 10.8, 21.46], [4.13, 9.37, 20.0], [2.74, 10.81, 18.66], [4.12, 6.58, 31.36], [2.74, 7.98, 30.02], [4.12, 6.58, 28.56], [2.74, 7.98, 27.16], [4.12, 6.58, 25.75], [2.74, 7.98, 24.33], [4.12, 6.59, 22.91], [2.75, 7.98, 21.48], [4.08, 6.53, 19.99], [2.73, 7.96, 18.59], [4.12, 3.76, 31.36], [2.74, 5.17, 30.02], [4.12, 3.76, 28.56], [2.74, 5.17, 27.16], [4.12, 3.76, 25.75], [2.74, 5.17, 24.33], [4.12, 3.76, 22.92], [2.74, 5.18, 21.53], [4.11, 3.77, 20.07], [2.57, 5.03, 18.71], [1.36, 0.95, 31.36], [5.5, 2.35, 30.02], [1.36, 0.95, 28.56], [5.5, 2.35, 27.16], [1.36, 0.95, 25.75], [5.5, 2.35, 24.33], [1.36, 0.94, 22.91], [5.5, 2.35, 21.53], [1.35, 0.97, 20.07], [0.06, 2.51, 18.72], [1.36, 12.21, 31.36], [5.5, 13.61, 30.02], [1.36, 12.21, 28.56], [5.5, 13.61, 27.16], [1.36, 12.21, 25.75], [5.5, 13.61, 24.33], [1.36, 12.2, 22.88], [5.5, 13.62, 21.49], [1.35, 12.23, 19.98], [5.48, 13.73, 18.66], [1.36, 9.39, 31.36], [5.5, 10.8, 30.02], [1.36, 9.39, 28.56], [5.5, 10.8, 27.16], [1.36, 9.39, 25.75], [5.5, 10.8, 24.33], [1.36, 9.4, 22.88], [5.5, 10.8, 21.45], [1.36, 9.38, 20.01], [5.48, 10.79, 18.59], [1.36, 6.58, 31.36], [5.5, 7.98, 30.02], [1.36, 6.58, 28.56], [5.5, 7.98, 27.16], [1.36, 6.58, 25.75], [5.5, 7.98, 24.33], [1.35, 6.59, 22.91], [5.5, 7.98, 21.48], [1.38, 6.55, 20.09], [0.04, 7.85, 18.73], [1.36, 3.76, 31.36], [5.5, 5.17, 30.02], [1.36, 3.76, 28.56], [5.5, 5.17, 27.16], [1.36, 3.76, 25.75], [5.5, 5.17, 24.33], [1.36, 3.76, 22.93], [5.49, 5.18, 21.52], [1.36, 3.75, 20.2], [0.01, 5.1, 18.68]], "largest_force_eV_per_A": 0.022}, "run_times": ["structure search with the learned potential PET-MAD and D3 (164 atoms): 168 s on 16 vCPUs (Intel Xeon).", "r²SCAN+rVV10 relaxation of a slab in our DFT code, 5 runs (64 to 164 atoms): 86 to 841 s each on 16 vCPUs (AMD EPYC, Intel Xeon).", "r²SCAN+rVV10 single point of a slab in our DFT code, 5 runs (64 to 164 atoms): 31 to 271 s each on 16 vCPUs (AMD EPYC, Intel Xeon)."]}